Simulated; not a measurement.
{"formula": "C8H20Cl4N2Pb", "space_group": "P2_1/c", "property": "spin–orbit splittings at the band edges", "method": {"name": "r²SCAN with spin–orbit coupling", "program": "dft", "known_error": "In our tests on 11 semiconductors with no atom heavier than tellurium, r²SCAN's split-off energies were typically 5% under the measured ones (in Carrier and Wei, arXiv:cond-mat/0403409), while its gaps are usually too narrow, and its spin splittings have had only one test against measurement (Sakano et al., arXiv:1205.3005)."}, "notes": ["The bands, and so the gap, were made self-consistent with spin–orbit coupling, with no atom moved.", "The crystal has an inversion, which with time reversal keeps every level twofold, so no band's spins are split.", "Coordinates of k are in the reciprocal axes of the conventional cell.", "The remaining notes are on the crystal's structure and ground state.", "Without spin–orbit coupling, the gap in r²SCAN+rVV10 of a halide of Tl or Pb is typically about 10% too narrow.", "With spin–orbit coupling a gap in r²SCAN+rVV10 is usually too narrow, so it needn't be nearer the real one than the gap without."], "structure": {"cell": {"a": 12.918, "b": 7.61, "c": 8.031, "beta": 107.19}, "sites": [["N", "4e", 0.1915, 0.0264, 0.5289], ["H", "4e", 0.1252, 0.5235, 0.059], ["H", "4e", 0.178, 0.0255, 0.3956], ["H", "4e", 0.2014, 0.157, 0.5683], ["H", "4e", 0.2682, 0.7165, 0.0946], ["H", "4e", 0.3298, 0.618, 0.4059], ["H", "4e", 0.3404, 0.1006, 0.8361], ["H", "4e", 0.3945, 0.1088, 0.5394], ["H", "4e", 0.4118, 0.6057, 0.9652], ["H", "4e", 0.481, 0.7075, 0.2789], ["H", "4e", 0.4739, 0.5117, 0.6758], ["Pb", "2a", 0, 0, 0], ["C", "4e", 0.2898, 0.5778, 0.1153], ["C", "4e", 0.3492, 0.5379, 0.307], ["C", "4e", 0.3933, 0.5314, 0.0687], ["C", "4e", 0.4562, 0.57, 0.2614], ["Cl", "4e", 0.0433, 0.6917, 0.2179], ["Cl", "4e", 0.2253, 0.0748, 0.1506]], "relaxed_in": "r²SCAN+rVV10", "starting_structure": "a measured one from the Crystallography Open Database"}, "values": {"r²SCAN_gap_without_the_coupling_eV": 3.46, "r²SCAN_gap_with_the_coupling_eV": 2.61, "valence_top_at": "zone-boundary point k = (0.5, 0, 0)", "conduction_bottom_at": "Γ", "valence_spin_splitting_meV": 0, "valence_spin_splitting_coefficient_α_eV_Å": 0, "conduction_spin_splitting_meV": 0, "conduction_spin_splitting_coefficient_α_eV_Å": 0}, "ground_state": {"method": "r²SCAN+rVV10", "program": "dft", "energy_above_hull_meV_per_atom": 116, "magnetic_order": "none"}, "notes_on_the_results": {"notes": ["Without the coupling, neither edge is a threefold level that lies clear of the other bands, so no split-off energy is given."]}, "run_times": {"this_property": ["r²SCAN single point, 2 runs (70 atoms): 8 s (12 k-points) and 20 s (60 k-points) on 16 vCPUs (AMD EPYC).", "r²SCAN single point with band energies, 2 runs (70 atoms, 12 k-points): 11 s (bands at 10 k-points) and 22 s (bands at 44 k-points) on 16 vCPUs (AMD EPYC).", "r²SCAN+SOC single point with band energies (70 atoms, 12 k-points, with a search for the band edges over many further k-points): 33 s on 16 vCPUs (AMD EPYC).", "Together these used 25 vCPU-minutes."]}}